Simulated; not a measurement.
{"material": "amorphous SiO₂/largely crystalline HfO₂ with an oxide layer of 50% Ag and 50% Sr, at 10.9×10¹⁴ cations/cm²", "family": "thinner and thicker dipole layers between amorphous silica and largely crystalline hafnia", "design": {"dopant": "Ag", "codopant": "Sr", "share": 50, "cations": 12}, "added_cations_1e14_per_cm2": {"Ag": 5.44, "Sr": 5.44}, "method": "Learned potentials made this structure. NEP89 quenched the two films, and PET-MAD relaxed them, and then, with every mass set to 25 u, melted the middle of the stack at 5000 K, held it at 3200 K for 4.5 ps, cooled it to 1400 K in 9 ps and then to 100 K, and relaxed it. r²SCAN at 500 eV (PAW, Γ point, dipole correction) then relaxed it for up to 12 steps, towards 0.12 eV/Å. Atoms tagged 0 stayed where the potentials put them, and those tagged 2 moved as one body. The undoped stacks' and crystalline oxides' values were calculated beforehand in the DFT code, with the same PAW files. A threshold shift is the vacuum step of a blank, which is the same stack with a layer of HfO₂, less this stack's. The blank's layer has as many cations as this one. What HSE06 adds to the blank is taken from a blank with eight. No cell was tested for whether bonds still join the silica to the hafnia.", "check_against_measurements": "At this dose the method failed its check. With La, Al and Y, mean shifts from the blank were 0.37 V off, where predicting no shift gives 0.29, though the three came out in the measured order. From the stack with no layer, which wasn't the check's zero, they were 0.20 V off. The measured values were interpolated or scaled from other doses, and the other elements and quantities are unchecked at this one. No measured shift was compared for Ag. Measured with Sr alone, in other stacks: the most negative of five caps of unknown dose (Kirsch et al., Applied Physics Letters, 2008), whose shifts were 0.25 to 0.6 V in size (Sivasubramani et al., VLSI Symposium 2007).", "limits": "There is no silicon channel, gate metal or fixed charge, and the layer was put at the interface by hand. The potentials have no explicit long-range electrostatics. PET-MAD's energies favour large dipoles more than r²SCAN's do, so it probably exaggerates differences between layers. The slab's free faces can set its gap. The melt's height is fixed by an assumed volume for each oxide, which the added thickness mostly repeats.", "note": "This is one small glass. Its step scatters from glass to glass by 0.6 to 1.2 V, depending on the layer, so only the mean of many is a prediction. A state's shares are as the DFT code divides it among the atoms, and another division would give other shares.", "zero_of_the_shifts": "The blank only adds HfO₂ to HfO₂, which should shift nothing, yet its vacuum step lies 0.41 ± 0.05 V from that of the stack with no layer, for an unknown cause. So the zero of these shifts is unsure by about that much, and those from the blank were mostly more negative than the measured ones.", "threshold_shift_of_all_cells_V": {"mean": -1.502, "standard_error": 0.084, "cells": 121, "mean_from_the_stack_with_no_layer": -1.075}, "r2SCAN": {"vacuum_step_hafnia_less_silica_eV": -0.411, "slab_gap_eV": 2.372, "highest_filled_state_shares": {"O": 0.54, "Si": 0.01, "Hf": 0.0, "Sr": 0.01, "Ag": 0.44}, "lowest_empty_state_shares": {"O": 0.46, "Si": 0.06, "Hf": 0.02, "Sr": 0.06, "Ag": 0.41}, "threshold_shift_V": -0.846, "largest_force_left_eV_per_angstrom": 0.086, "dopants": {"Ag": {"effective_coordination_number": 2.66, "oxygen_bond_angstrom": 2.218, "share_of_its_oxygens_on_Si": 0.73, "share_of_its_oxygens_on_Hf": 0.27}, "Sr": {"effective_coordination_number": 5.44, "oxygen_bond_angstrom": 2.562, "share_of_its_oxygens_on_Si": 0.54, "share_of_its_oxygens_on_Hf": 0.57}}, "Si_O_Si_bridges": 41, "oxygens_on_one_Si": 14, "O_O_bonds": 0}, "HSE06_on_that_structure": {"vacuum_step_hafnia_less_silica_eV": -0.506, "slab_gap_eV": 3.445}, "structure_from_the_learned_potentials": {"cell_angstrom": [10.5, 10.5, 30.0], "elements": "O Si Si O O Si Si O O Si O O Si O O O O O Si O O O O O O O O O Si O O Si O O O Si Si O O O Si O O O Si O O Si O O Si Si Si O Si O O O O Si O O Si Si Si O Si Si O O O O Hf Hf O Hf Hf O O O Hf Hf O O O O O O O O O O Hf O O O Hf Hf Hf O O O O O O Hf O Hf O O O O O O O O O Hf Hf Hf O O O Hf O O O Hf O O Hf Hf Hf O O Hf O O Hf O O Hf O Hf Sr Sr O O O Ag O Ag Ag Sr O O O Ag O O Sr Ag Sr Sr Ag", "tags": "100010111110100100110000101010101110111100001000010111000110101000100110121112112212122212122221121221112221121211222221211111121211212222111122111111111111111111111", "positions_angstrom": [[0.184, 0.02, 10.138], [2.773, 7.508, 6.118], [5.548, 6.995, 6.922], [3.584, 1.217, 7.863], [2.626, 0.905, 10.3], [3.217, 6.475, 8.628], [1.925, 2.885, 13.072], [6.685, 0.411, 17.247], [4.995, 10.477, 9.886], [1.467, 9.27, 13.912], [6.483, 1.419, 11.698], [2.497, 7.604, 7.717], [7.798, 9.702, 17.228], [8.548, 8.969, 5.96], [0.393, 4.509, 6.697], [2.357, 4.301, 12.416], [6.854, 7.806, 7.434], [10.115, 5.268, 9.06], [3.958, 1.154, 9.438], [7.395, 0.201, 13.822], [9.142, 8.653, 8.53], [6.147, 5.694, 6.16], [2.276, 0.732, 5.73], [8.913, 0.657, 7.497], [0.976, 1.968, 12.0], [10.33, 0.14, 5.353], [2.37, 6.39, 10.077], [8.212, 4.478, 7.404], [0.652, 6.448, 10.112], [4.796, 1.503, 5.58], [5.874, 2.349, 14.08], [2.027, 4.667, 6.65], [6.401, 4.44, 10.655], [10.361, 6.108, 11.457], [4.757, 2.505, 9.867], [0.05, 9.358, 8.951], [6.074, 3.398, 9.497], [10.498, 8.589, 14.035], [7.584, 0.046, 9.742], [8.426, 2.626, 13.129], [6.69, 4.342, 6.861], [7.545, 0.778, 5.237], [4.416, 7.71, 5.966], [2.776, 3.269, 6.241], [6.332, 0.067, 10.8], [5.593, 3.934, 8.003], [2.401, 5.958, 5.682], [9.656, 5.201, 7.512], [9.346, 6.672, 6.901], [6.36, 9.352, 11.87], [8.824, 0.057, 5.965], [4.438, 1.521, 14.347], [7.126, 1.731, 13.199], [0.6, 8.016, 9.697], [1.202, 10.078, 6.058], [2.55, 5.073, 8.138], [4.798, 6.534, 8.282], [1.099, 3.147, 14.471], [3.285, 2.002, 13.306], [6.364, 1.635, 5.994], [6.286, 8.184, 14.158], [6.475, 1.238, 7.576], [1.351, 0.539, 11.235], [3.366, 1.736, 6.347], [7.773, 1.135, 8.559], [0.888, 9.844, 7.648], [6.15, 9.61, 13.524], [8.456, 7.984, 7.226], [6.737, 3.186, 5.749], [4.803, 10.45, 13.951], [7.607, 2.595, 9.318], [1.851, 8.677, 5.464], [4.439, 3.345, 20.644], [4.623, 2.173, 24.337], [9.293, 10.03, 16.778], [8.322, 3.327, 20.674], [1.089, 8.504, 20.582], [2.872, 1.024, 24.762], [2.836, 2.048, 20.992], [9.855, 6.228, 17.217], [2.87, 10.09, 23.234], [6.376, 10.089, 23.232], [2.894, 4.614, 21.035], [4.623, 3.426, 22.756], [6.372, 7.25, 20.881], [6.375, 8.716, 24.702], [9.873, 8.715, 24.714], [8.134, 8.678, 22.751], [7.39, 1.885, 19.692], [2.871, 6.277, 24.763], [8.035, 6.991, 18.981], [4.623, 0.701, 22.947], [9.87, 4.835, 23.238], [8.122, 5.954, 22.943], [6.374, 1.024, 24.76], [8.394, 5.946, 14.739], [8.15, 8.378, 20.625], [4.622, 7.423, 24.334], [2.834, 5.971, 19.044], [1.115, 8.677, 22.751], [8.125, 3.428, 22.754], [9.835, 9.748, 21.036], [6.35, 9.857, 21.058], [4.552, 4.497, 18.995], [1.122, 0.704, 22.945], [2.869, 4.837, 23.241], [4.621, 5.951, 22.948], [1.165, 3.246, 20.538], [7.88, 9.584, 18.928], [6.374, 3.465, 24.709], [4.697, 1.803, 19.239], [8.125, 0.704, 22.942], [2.821, 6.291, 17.053], [6.43, 5.472, 17.211], [1.122, 3.426, 22.758], [2.868, 8.716, 24.702], [6.373, 6.276, 24.761], [8.125, 2.171, 24.336], [6.373, 4.838, 23.238], [6.348, 5.796, 19.333], [4.624, 8.676, 22.751], [6.323, 4.383, 21.003], [2.858, 9.828, 21.146], [6.203, 0.378, 19.288], [8.239, 4.513, 19.087], [9.971, 2.195, 20.671], [9.846, 7.276, 20.778], [8.124, 7.423, 24.334], [2.864, 7.309, 20.698], [9.868, 3.463, 24.712], [8.019, 6.466, 16.589], [2.888, 0.597, 19.544], [1.119, 7.424, 24.335], [9.955, 4.665, 21.095], [9.87, 6.272, 24.763], [9.873, 10.085, 23.236], [9.872, 1.02, 24.763], [1.12, 5.952, 22.947], [4.595, 8.342, 20.608], [1.141, 4.646, 19.066], [4.467, 9.732, 19.082], [9.93, 5.881, 19.276], [2.872, 3.466, 24.713], [1.122, 2.17, 24.34], [8.937, 3.965, 11.157], [4.636, 7.656, 16.015], [4.728, 7.047, 18.96], [7.221, 8.319, 16.635], [1.638, 9.921, 12.368], [2.293, 6.229, 13.36], [1.075, 7.185, 18.982], [1.87, 1.612, 16.591], [9.89, 0.797, 14.798], [8.703, 7.591, 13.037], [4.057, 1.86, 15.855], [1.543, 1.958, 18.812], [1.547, 10.379, 15.104], [4.371, 4.488, 11.635], [2.571, 8.107, 14.327], [1.398, 9.768, 18.998], [0.833, 8.235, 16.703], [1.938, 4.735, 15.878], [5.666, 3.027, 17.13], [9.908, 0.667, 18.933], [9.879, 4.455, 14.559]]}, "structure_after_r2SCAN": {"cell_angstrom": [10.5, 10.5, 30.0], "elements": "O Si Si O O Si Si O O Si O O Si O O O O O Si O O O O O O O O O Si O O Si O O O Si Si O O O Si O O O Si O O Si O O Si Si Si O Si O O O O Si O O Si Si Si O Si Si O O O O Hf Hf O Hf Hf O O O Hf Hf O O O O O O O O O O Hf O O O Hf Hf Hf O O O O O O Hf O Hf O O O O O O O O O Hf Hf Hf O O O Hf O O O Hf O O Hf Hf Hf O O Hf O O Hf O O Hf O Hf Sr Sr O O O Ag O Ag Ag Sr O O O Ag O O Sr Ag Sr Sr Ag", "tags": "100010111110100100110000101010101110111100001000010111000110101000100110121112112212122212122221121221112221121211222221211111121211212222111122111111111111111111111", "positions_angstrom": [[0.134, 0.035, 10.08], [2.773, 7.508, 6.118], [5.548, 6.995, 6.922], [3.584, 1.217, 7.863], [2.601, 0.959, 10.19], [3.217, 6.475, 8.628], [2.035, 2.724, 12.874], [6.79, 0.128, 16.574], [4.937, 10.391, 9.741], [1.562, 9.099, 13.558], [6.447, 1.158, 11.614], [2.497, 7.604, 7.717], [7.967, 9.486, 16.565], [8.548, 8.969, 5.96], [0.393, 4.509, 6.697], [2.399, 4.11, 12.144], [6.854, 7.806, 7.434], [10.115, 5.268, 9.06], [3.972, 1.148, 9.409], [7.32, -0.311, 13.564], [9.142, 8.653, 8.53], [6.147, 5.694, 6.16], [2.276, 0.732, 5.73], [8.913, 0.657, 7.497], [0.972, 1.815, 11.948], [10.33, 0.14, 5.353], [2.376, 6.398, 10.067], [8.212, 4.478, 7.404], [0.652, 6.417, 10.082], [4.796, 1.503, 5.58], [5.929, 1.934, 14.007], [2.027, 4.667, 6.65], [6.441, 4.42, 10.647], [10.395, 6.054, 11.435], [4.816, 2.454, 9.868], [0.05, 9.358, 8.951], [6.099, 3.379, 9.491], [10.596, 8.421, 13.658], [7.561, -0.042, 9.635], [8.479, 2.131, 13.094], [6.69, 4.342, 6.861], [7.545, 0.778, 5.237], [4.416, 7.71, 5.966], [2.776, 3.269, 6.241], [6.279, -0.124, 10.636], [5.593, 3.934, 8.003], [2.401, 5.958, 5.682], [9.656, 5.201, 7.512], [9.346, 6.672, 6.901], [6.256, 9.05, 11.547], [8.824, 0.057, 5.965], [4.43, 1.167, 14.147], [7.144, 1.282, 13.106], [0.584, 7.998, 9.686], [1.202, 10.078, 6.058], [2.55, 5.073, 8.138], [4.798, 6.534, 8.282], [1.251, 2.992, 14.28], [3.393, 1.839, 13.084], [6.364, 1.635, 5.994], [6.058, 7.743, 13.745], [6.475, 1.238, 7.576], [1.373, 0.469, 11.106], [3.366, 1.736, 6.347], [7.773, 1.135, 8.559], [0.888, 9.844, 7.648], [6.004, 9.203, 13.198], [8.456, 7.984, 7.226], [6.737, 3.186, 5.749], [4.722, 10.124, 13.638], [7.624, 2.571, 9.339], [1.851, 8.677, 5.464], [4.538, 3.089, 20.012], [4.725, 1.934, 23.681], [9.452, 9.89, 16.171], [8.404, 3.07, 20.015], [1.18, 8.27, 19.949], [2.974, 0.785, 24.106], [2.948, 1.804, 20.371], [9.964, 5.933, 16.57], [2.971, 9.851, 22.578], [6.477, 9.85, 22.576], [2.99, 4.376, 20.392], [4.724, 3.186, 22.1], [6.486, 7.0, 20.25], [6.476, 8.477, 24.046], [9.974, 8.476, 24.058], [8.235, 8.438, 22.095], [7.518, 1.63, 18.985], [2.972, 6.038, 24.107], [8.134, 6.738, 18.317], [4.724, 0.462, 22.291], [9.972, 4.596, 22.582], [8.224, 5.714, 22.287], [6.475, 0.785, 24.104], [8.444, 5.673, 14.087], [8.253, 8.127, 19.972], [4.724, 7.184, 23.678], [2.928, 5.71, 18.534], [1.216, 8.438, 22.095], [8.226, 3.188, 22.098], [9.937, 9.504, 20.382], [6.448, 9.615, 20.384], [4.654, 4.253, 18.378], [1.223, 0.465, 22.289], [2.971, 4.597, 22.585], [4.723, 5.712, 22.292], [1.253, 2.988, 19.924], [8.002, 9.318, 18.258], [6.476, 3.226, 24.053], [4.834, 1.544, 18.662], [8.226, 0.465, 22.286], [2.931, 6.093, 16.558], [6.475, 5.284, 16.587], [1.223, 3.187, 22.102], [2.97, 8.477, 24.046], [6.474, 6.036, 24.105], [8.226, 1.932, 23.68], [6.474, 4.598, 22.582], [6.451, 5.554, 18.718], [4.725, 8.437, 22.095], [6.433, 4.129, 20.357], [2.986, 9.598, 20.485], [6.318, 0.117, 18.604], [8.321, 4.252, 18.41], [10.052, 1.955, 20.075], [9.925, 7.028, 20.144], [8.226, 7.184, 23.678], [2.976, 7.086, 20.099], [9.97, 3.224, 24.056], [8.111, 6.2, 15.97], [3.007, 0.365, 18.897], [1.221, 7.185, 23.679], [10.027, 4.424, 20.433], [9.971, 6.032, 24.107], [9.974, 9.846, 22.58], [9.974, 0.781, 24.107], [1.222, 5.713, 22.291], [4.71, 8.123, 19.967], [1.24, 4.387, 18.438], [4.576, 9.472, 18.386], [10.028, 5.618, 18.645], [2.974, 3.227, 24.057], [1.223, 1.931, 23.684], [8.853, 3.947, 11.42], [4.717, 7.479, 15.766], [4.833, 6.81, 18.356], [7.494, 8.088, 15.92], [1.783, 9.731, 12.033], [2.322, 6.069, 13.077], [1.163, 6.915, 18.406], [1.778, 1.438, 16.125], [9.986, 0.762, 14.345], [8.724, 7.604, 12.679], [4.063, 1.448, 15.661], [1.615, 1.723, 18.272], [1.639, 10.254, 14.677], [4.446, 4.55, 11.626], [2.64, 7.943, 14.022], [1.518, 9.512, 18.358], [0.959, 8.012, 16.189], [2.185, 4.472, 15.534], [5.831, 2.8, 16.554], [10.008, 0.431, 18.336], [10.148, 4.425, 14.295]]}, "run_times": ["melt and quench of 2 cells with the learned potential PET-MAD, 64 runs (165 atoms): 2,866 to 7,043 s each on 4 vCPUs (AMD EPYC, Intel Xeon).", "r²SCAN relaxation, 124 runs (165 atoms): 115 to 1,288 s each on 16 vCPUs (AMD EPYC, Intel Xeon).", "HSE06 single point, 4 runs (165 atoms): 513 to 999 s each on 16 vCPUs (AMD EPYC, Intel Xeon)."]}